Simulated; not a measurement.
{"formula": "La3SbS6", "space_group": "Cmc2_1", "property": "relaxed structure and formation energy", "method": {"name": "r²SCAN+rVV10", "program": "dft", "known_error": "On compounds with a large volume per atom in our tests, it missed measured formation enthalpies by 0.06 eV per atom and volumes by 1.7% on average. Its competing phases and elements may have used any of our builds. Put on one zero, their energies agreed within 0.13 meV per atom in nine of ten, but about one magnetic run in fifty ended in another state."}, "notes": ["A learned potential took the relaxation's first steps, and DFT finished it. No distortion of lower symmetry was looked for, except any that an order of spins or orbitals brings, so the crystal may be unstable against one.", "The values with spin–orbit coupling rest on a further run, with no atom moved. All the others leave it out.", "The hull is built from a list of measured and predicted phases of these elements, in the same method. Most of those were relaxed by a learned potential and then loosely by DFT, which in a few left the potential's cell as it was.", "A label such as La1 counts that element's sites, in the structure's order.", "The formation energy is relative to double hcp La, rhombohedral Sb and orthorhombic S₈.", "Our list of phases has no other structure of this formula, so none was compared.", "The gap in r²SCAN+rVV10 is typically 20 to 30% too narrow, by our tests."], "values": {"formation_energy_eV_per_atom": -1.935, "energy_above_hull_meV_per_atom": 49, "cohesive_energy_eV_per_atom": 5.33, "band_gap_eV": 1.52, "gap_is_direct": false, "least_direct_gap_eV": 1.65, "density_g_per_cm3": 4.48, "volume_Å3_per_atom": 27.11, "magnetic_order": "none", "formation_energy_with_spin_orbit_eV_per_atom": -1.933, "band_gap_with_spin_orbit_eV": 1.5, "least_direct_gap_with_spin_orbit_eV": 1.63, "dimensions_of_bonding": 3, "is_polar": true, "nearest_neighbours_Å": {"Sb–S": 2.48, "La–S": 2.82}, "neighbours": {"La1 and La2": "7 S at 2.82 to 3.18 Å", "Sb": "5 S (4 at 2.48 to 2.79 and 1 at 3.26 Å)", "S1": "1 Sb at 2.79 Å and 3 La (1 at 2.87 and 2 at 2.91 Å)", "S2": "2 Sb at 2.72 and 3.26 Å and 4 La (2 at 2.95 and 2 at 3.18 Å)", "S3": "1 Sb at 2.48 Å and 3 La (1 at 2.93, 1 at 3.03 and 1 at 3.06 Å)", "S4": "4 La at 2.82 to 2.93 Å"}, "lowest_mixture_of_other_formulas": [{"formula": "La2S3", "space_group": "Pnma", "share_of_atoms": 0.75, "formation_energy_eV_per_atom": -2.538, "structure_is_from": "the Materials Project"}, {"formula": "Sb2S3", "space_group": "Pnma", "share_of_atoms": 0.25, "formation_energy_eV_per_atom": -0.319, "structure_is_from": "the Materials Project"}], "energy_above_that_mixture_meV_per_atom": 49}, "structure": {"cell": {"a": 11.065, "b": 13.846, "c": 7.078}, "sites": [["La", "4a", 0, 0.0998, 0], ["La", "8b", 0.186, 0.3979, 0.0814], ["Sb", "4a", 0, 0.326, 0.6091], ["S", "4a", 0, 0.2699, 0.2306], ["S", "4a", 0, 0.4849, 0.8358], ["S", "8b", 0.162, 0.2412, 0.7846], ["S", "8b", 0.1638, 0.024, 0.2892]], "relaxed_in": "r²SCAN+rVV10", "before_relaxation": {"source": "a calculated one from the Alexandria database", "space_group": "Cmc2_1", "cell": {"a": 11.128, "b": 13.933, "c": 7.117}, "sites": [["La", "4a", 0, 0.1006, 0], ["La", "8b", 0.187, 0.3977, 0.0758], ["Sb", "4a", 0, 0.3264, 0.6079], ["S", "4a", 0, 0.2726, 0.2245], ["S", "4a", 0, 0.4842, 0.8333], ["S", "8b", 0.1625, 0.2409, 0.7833], ["S", "8b", 0.1631, 0.0216, 0.2869]]}}, "notes_on_the_results": {"notes": ["Through its 7 S, La1 shares edges with 8 La and 1 Sb, and corners with 2 La and 1 Sb. Through its 7 S, La2 shares a face with 1 La, edges with 5 La and 3 Sb, and corners with 5 La and 1 Sb. Through its 5 S, Sb shares edges with 7 La, and corners with 3 La and 2 Sb (Sb–S–Sb 180°).", "The relaxed crystal is itself among the listed phases, one from Alexandria.", "No moments survive from a start with parallel spins.", "The band gap is indirect, from a point near k = (0.07, 1, 0.22) to a point near k = (0, 0, 0.24). The least direct gap lies at Γ. Here k is in the reciprocal axes of the conventional cell."]}, "run_times": {"relaxation_and_ground_state": ["The learned potential PET-MAD, first guess at the structure, which DFT may not use (20 atoms): 13 s on 4 vCPUs (Intel Xeon).", "r²SCAN+rVV10 single point (20 atoms, 16 k-points, spin-polarised): 3 s on one H100 GPU.", "r²SCAN+rVV10 single point, 2 runs (20 atoms): 16 s (16 k-points) and 60 s (90 k-points) on 4 vCPUs (Intel Xeon 6975P-C).", "r²SCAN+rVV10 relaxation (20 atoms, 16 k-points, 8 steps): 27 s on 4 vCPUs (AMD EPYC 9R45).", "r²SCAN+rVV10 single point with band energies (20 atoms, 16 k-points, bands at 48 k-points): 19 s on 16 vCPUs (AMD EPYC).", "r²SCAN+rVV10 single point with band energies (20 atoms, 16 k-points, bands at 35 k-points): 1.7 min on 4 vCPUs (Intel Xeon Platinum 8488C).", "r²SCAN+rVV10+SOC single point with band energies (20 atoms, 16 k-points, bands at 12 k-points): 4 s on one H100 GPU.", "Together these used 20 vCPU-minutes and 7 s of an H100."]}}